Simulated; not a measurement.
{"formula": "MgSO4·H2O", "space_group": "C2/c", "property": "point defect", "of": {"defect": "Cl on O's site", "site": ["O", "4e", 0, 0.8812, 0.25]}, "method": {"name": "HSE06 supercell at one k-point, with the atoms held where r²SCAN left them after a search in PBEsol, and corrected for its size", "program": "VASP 6.6.1, with our DFT code for the band gap and the permittivities, and pydefect 0.10.1 for the correction"}, "notes": ["Only the nearest neighbours are listed, so longer bonds may be left out.", "The remaining notes are on the crystal's structure and ground state.", "The gap in r²SCAN is typically 20 to 30% too narrow, by our tests."], "caution": "Some of these results are doubtful; see the notes after them.", "structure": {"cell": {"a": 6.783, "b": 7.775, "c": 7.507, "beta": 116.09}, "sites": [["Mg", "4c", 0.25, 0.25, 0], ["H", "8f", 0.0875, 0.0439, 0.7057], ["S", "4e", 0, 0.4113, 0.25], ["O", "4e", 0, 0.8812, 0.25], ["O", "8f", 0.0259, 0.3037, 0.1013], ["O", "8f", 0.1972, 0.477, 0.8466]], "relaxed_in": "r²SCAN", "starting_structure": "a measured one from the Crystallography Open Database"}, "values": {"host_band_gap_eV": 7.67, "stable_charges": [1, -1], "transition_levels": [{"charges": "+1/-1", "above_valence_band_eV": 4.13, "below_conduction_band_eV": 3.54}]}, "ground_state": {"method": "r²SCAN", "program": "our DFT code", "energy_above_hull_meV_per_atom": 0, "magnetic_order": "none"}, "notes_on_the_results": {"notes": ["Charges from +1 to −1 were calculated, in a supercell of 90 atoms whose images lie 10.3 Å apart. There, at one mean-value k-point, away from Γ, VASP relaxed 13 defect structures with PBEsol, and then, with r²SCAN, the best at each charge that the defect held. A relaxation stops, often at its first step in the second functional, once it is predicted to gain under 4 meV more in the first or 8 meV in the second, and that gain is counted. One that runs out of steps may have up to 50 meV left. The size correction (after Kumagai and Oba) uses a static permittivity of 4.5 to 7.8 by axis. Of three sites it is on the one that is lowest at a charge of +1, by 0.36 and 0.62 eV in PBEsol. Its other charges were started only there, and on another site its levels may differ.", "VASP then ran HSE06 on three of the defect's structures and on the perfect cell, with the atoms held. Those are the states that were stable in r²SCAN or might become so, and the hybrid hasn't tested any other charge. The valence-band top is the perfect cell's highest level, moved by r²SCAN's step from its k-point to the true top, and the gap of 7.7 eV is HSE06's by our DFT code.", "As the Fermi level rises through the gap, the defect's charge goes from +1 to −1. (+1/−1) lies 4.13 eV above the valence-band top and 3.54 eV below the conduction-band bottom. It takes more than one electron at once (negative U), and there the charge 0 lies 1.50 eV higher.", "Counting from the valence-band top, the study from r²SCAN's energies, in the same gap, has (+1/−1) at 4.02 eV.", "At a charge of +1, it has 2 H at 1.76 Å and 2 Mg at 2.42 Å, where O had 2 H at 0.99 Å and 2 Mg at 2.15 Å, and 2 H atoms have moved 0.9 Å away from the defect's site. At a charge of −1, it has 2 Mg at 2.31 Å, 1 H at 2.44 Å and 1 O at 2.82 Å, where O had 2 H at 0.99 Å, 2 Mg at 2.15 Å and 1 O at 2.70 Å (of which 1 H is now 2.83 Å away), and lies 0.3 Å off the site, and 2 H atoms have moved 2.2 to 2.5 Å away from the defect's site.", "At a charge of −1, HSE06 leaves a force of 0.8 eV/Å, net of any in the perfect cell, on an atom, so that state might gain up to some tenths of an eV by relaxing.", "HSE06 often makes so wide a gap too narrow, by a few tenths of an eV or, in the widest, by over 2 eV, so levels may lie further from one edge or both than is given, and one just inside the true gap may be missed."], "on_the_method": {"known_error": "Twenty donors' levels were 0.13 eV from measured ones on average, but the eight deeper than 0.1 eV were 0.3 off and the worst 1.2."}}, "run_times": {"this_property": ["Our DFT code, r²SCAN single point (18 atoms, 63 k-points): 14 s on 4 vCPUs (Intel Xeon).", "Our DFT code, HSE06 single point (18 atoms, 30 k-points): 28 s on 16 vCPUs (Intel Xeon).", "Our DFT code, r²SCAN single point with band energies (18 atoms, 135 k-points, bands at 4 k-points): 21 s on 4 vCPUs (Intel Xeon).", "Our DFT code, r²SCAN DFPT Γ-point phonons, permittivity and Born charges with their ground state (18 atoms, 63 k-points, further k-points of its own for the field's response): 24 s on 16 vCPUs (AMD EPYC).", "pydefect, finite-size charge corrections, 14 runs: 2 to 3 s each on 4 vCPUs (AMD EPYC), summing to 32 s.", "Its runs, timed or not, include those on the perfect crystal, and the semilocal search for the defect's structures."]}}